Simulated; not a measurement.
{"series": "Selective deposition: a molecule's loss from a layer of EtSH [ethanethiol] on each surface, by H₂O [water]", "what_changes": "the surface", "about": "These values are gathered from the members' own records, and the series may have further members that aren't given here. A pair of members is compared in the methods that have both. The methods disagree on it if two put it in opposite orders, each by more than any stated margin, and it's otherwise too close to tell if one is within that margin. Signs are counted likewise. A percentage is null where the mean size is within the margin. Agreement between methods doesn't show that they're right.", "quantities": [{"quantity": "the energy of the fastest reaction's top, from the reactants, in eV", "methods_and_checks": ["Each member is the first loss from one small, full layer, of a molecule from its better-held half (or of the nearest pairs, for a disulfide). A molecule's going back as it came is left out of the losses by heat. Which sorts were searched depends on what lies near those molecules, such as a proton of the face's, so a difference between members may be their packings' doing. A lower path, or another reaction altogether, may exist. Plane-wave PAW DFT on slabs in the DFT code. Learned potentials proposed the structures, r²SCAN+rVV10 converged them, and any other method is a single point on those. Energies have no zero-point terms. The fastest of the searched reactions is taken for each member, by transition-state theory at 250 °C and 10 Pa, so its sort can change along the series. No rate can exceed the gas's collisions with a site. A star marks what is bound to the surface, and an amorphous face is one small patch, whose sites may not be typical. A product can fall back until its by-product leaves, or until a further step uses it up, which is assumed to take a second. An H atom that splits off an arriving molecule on a metal is assumed not to return. This method's transition states missed our check against measurements: r²SCAN+rVV10 put 18 of 19, mostly of small molecules on silicon and metals, lower against the gas than experiments do, and was off by 0.38 eV on average (76% of their mean size, or 3.7 decades in a rate at 250 °C), and rev-vdW-DF2 by 0.30 eV (59%). A second check judged r²SCAN+rVV10's mean errors by pass marks that we fixed beforehand. Its measurements are mostly of small molecules, and its desorptions mostly of weakly bound ones, near 200 K. The 55 free-energy barriers to desorption from metals were 22% off, mostly too high, which passes, but is no better than guessing one value for all (rev-vdW-DF2 was 30% off, mostly too low, and misses). Without Au and Ag r²SCAN+rVV10's error is 32%, which would miss. The 31 on bare oxides and graphite were 18% off, which passes (rev-vdW-DF2 was 29% off, and misses). The 20 prefactors of desorption were 1.5 decades off, mostly too high, which only just passes, but is no better than guessing one value for all. The 16 free-energy barriers to a first reaction on metals were 26% off, mostly too low, which misses (rev-vdW-DF2 was 26% off, mostly too low, and misses). The 14 free-energy barriers to a layer's decomposition on metals were 51% off, mostly too high, which misses, and is no better than guessing one value for all (rev-vdW-DF2 was 50% off, and misses). The worst was four times too high, in a perfect layer that left its fragments no free site, and 3 more layers gave no value. The 10 chances that a precursor reacts at a collision were 4.2 decades off, too high in 8, which misses, and is no better than guessing one value for all (rev-vdW-DF2 was 4.0 decades off, too high in 8, and misses). About half of those references are our estimates from the dose that saturates a face, whereas the calculation is for its best site. The 12 chances that H₂ or CH₄ reacts at a collision with a metal were 1.6 decades off, too high in 12, which passes (rev-vdW-DF2 was 1.0 decades off, too high in 10, and passes). The 43 full layers' densities were 27% off, which misses. On metals the outcome was right for 42 of 43 molecules that react on heating, and 18 of 27 that leave whole, which misses. Another 5 of its slowest cases hadn't ended. No rate was checked for a precursor of Mo, Ru or Hf, on a native oxide, or for any precursor on a layer. These are calculated steps on ideal slabs, and no forecast of whether or where a film grows, even where the methods agree. A rule that we built on such steps called 22 of 50 published cases of selective deposition rightly (44%), where always saying “no selectivity” gets 25."], "members": [{"member": "amorphous HfO₂ with 6.7 OH per nm²", "note": "C₂H₅S* + H₂O → EtSH + OH*. Its saddle is very loose, or another motion's. ", "r²SCAN+rVV10": -0.04, "rev-vdW-DF2": 0.07, "optB88-vdW": 0.03, "HSE06-D3(BJ)": 0.08, "ωB97M-V": 0.08}, {"member": "bare Ru(0001)", "note": "C₂H₅S* + H₂O → EtSH + OH*. The path rises to its products with no saddle. Its cell is the wider one. The layer is crowded, in that its weakest molecule gains 1.5 eV less than a lone one in r²SCAN+rVV10. Any one molecule's loss can relieve that, so a fast loss may only thin the layer."}, {"member": "bare W(110)", "note": "C₂H₅S* + H₂O → EtSH + OH*. In r²SCAN+rVV10 its products lie 1.19 eV above that top, which can matter more to its rate. Its cell is the wider one. The layer is crowded, in that its weakest molecule gains 0.4 eV less than a lone one in r²SCAN+rVV10. Any one molecule's loss can relieve that, so a fast loss may only thin the layer. ", "r²SCAN+rVV10": 0.28, "rev-vdW-DF2": 0.42, "optB88-vdW": 0.38}]}, {"quantity": "the fastest reaction's barrier from the bound molecule, in eV", "methods_and_checks": ["Each member is the first loss from one small, full layer, of a molecule from its better-held half (or of the nearest pairs, for a disulfide). A molecule's going back as it came is left out of the losses by heat. Which sorts were searched depends on what lies near those molecules, such as a proton of the face's, so a difference between members may be their packings' doing. A lower path, or another reaction altogether, may exist. Plane-wave PAW DFT on slabs in the DFT code. Learned potentials proposed the structures, r²SCAN+rVV10 converged them, and any other method is a single point on those. Energies have no zero-point terms. The fastest of the searched reactions is taken for each member, by transition-state theory at 250 °C and 10 Pa, so its sort can change along the series. No rate can exceed the gas's collisions with a site. A star marks what is bound to the surface, and an amorphous face is one small patch, whose sites may not be typical. A product can fall back until its by-product leaves, or until a further step uses it up, which is assumed to take a second. An H atom that splits off an arriving molecule on a metal is assumed not to return. This method's transition states missed our check against measurements: r²SCAN+rVV10 put 18 of 19, mostly of small molecules on silicon and metals, lower against the gas than experiments do, and was off by 0.38 eV on average (76% of their mean size, or 3.7 decades in a rate at 250 °C), and rev-vdW-DF2 by 0.30 eV (59%). A second check judged r²SCAN+rVV10's mean errors by pass marks that we fixed beforehand. Its measurements are mostly of small molecules, and its desorptions mostly of weakly bound ones, near 200 K. The 55 free-energy barriers to desorption from metals were 22% off, mostly too high, which passes, but is no better than guessing one value for all (rev-vdW-DF2 was 30% off, mostly too low, and misses). Without Au and Ag r²SCAN+rVV10's error is 32%, which would miss. The 31 on bare oxides and graphite were 18% off, which passes (rev-vdW-DF2 was 29% off, and misses). The 20 prefactors of desorption were 1.5 decades off, mostly too high, which only just passes, but is no better than guessing one value for all. The 16 free-energy barriers to a first reaction on metals were 26% off, mostly too low, which misses (rev-vdW-DF2 was 26% off, mostly too low, and misses). The 14 free-energy barriers to a layer's decomposition on metals were 51% off, mostly too high, which misses, and is no better than guessing one value for all (rev-vdW-DF2 was 50% off, and misses). The worst was four times too high, in a perfect layer that left its fragments no free site, and 3 more layers gave no value. The 10 chances that a precursor reacts at a collision were 4.2 decades off, too high in 8, which misses, and is no better than guessing one value for all (rev-vdW-DF2 was 4.0 decades off, too high in 8, and misses). About half of those references are our estimates from the dose that saturates a face, whereas the calculation is for its best site. The 12 chances that H₂ or CH₄ reacts at a collision with a metal were 1.6 decades off, too high in 12, which passes (rev-vdW-DF2 was 1.0 decades off, too high in 10, and passes). The 43 full layers' densities were 27% off, which misses. On metals the outcome was right for 42 of 43 molecules that react on heating, and 18 of 27 that leave whole, which misses. Another 5 of its slowest cases hadn't ended. No rate was checked for a precursor of Mo, Ru or Hf, on a native oxide, or for any precursor on a layer. These are calculated steps on ideal slabs, and no forecast of whether or where a film grows, even where the methods agree. A rule that we built on such steps called 22 of 50 published cases of selective deposition rightly (44%), where always saying “no selectivity” gets 25."], "members": [{"member": "amorphous HfO₂ with 6.7 OH per nm²", "note": "C₂H₅S* + H₂O → EtSH + OH*. Its saddle is very loose, or another motion's. ", "r²SCAN+rVV10": 0.69, "rev-vdW-DF2": 0.64, "optB88-vdW": 0.66, "HSE06-D3(BJ)": 0.69, "ωB97M-V": 0.81}, {"member": "bare W(110)", "note": "C₂H₅S* + H₂O → EtSH + OH*. In r²SCAN+rVV10 its products lie 1.19 eV above that top, which can matter more to its rate. Its cell is the wider one. The layer is crowded, in that its weakest molecule gains 0.4 eV less than a lone one in r²SCAN+rVV10. Any one molecule's loss can relieve that, so a fast loss may only thin the layer. ", "r²SCAN+rVV10": 0.4, "rev-vdW-DF2": 0.52, "optB88-vdW": 0.51}]}, {"quantity": "the fastest reaction's effective free-energy barrier G at 250 °C and 10 Pa, in eV, such that its rate for a site is (kT/h) exp(−G/kT)", "methods_and_checks": ["Each member is the first loss from one small, full layer, of a molecule from its better-held half (or of the nearest pairs, for a disulfide). A molecule's going back as it came is left out of the losses by heat. Which sorts were searched depends on what lies near those molecules, such as a proton of the face's, so a difference between members may be their packings' doing. A lower path, or another reaction altogether, may exist. Plane-wave PAW DFT on slabs in the DFT code. Learned potentials proposed the structures, r²SCAN+rVV10 converged them, and any other method is a single point on those. Energies have no zero-point terms. The fastest of the searched reactions is taken for each member, by transition-state theory at 250 °C and 10 Pa, so its sort can change along the series. No rate can exceed the gas's collisions with a site. A star marks what is bound to the surface, and an amorphous face is one small patch, whose sites may not be typical. A product can fall back until its by-product leaves, or until a further step uses it up, which is assumed to take a second. An H atom that splits off an arriving molecule on a metal is assumed not to return. This method's transition states missed our check against measurements: r²SCAN+rVV10 put 18 of 19, mostly of small molecules on silicon and metals, lower against the gas than experiments do, and was off by 0.38 eV on average (76% of their mean size, or 3.7 decades in a rate at 250 °C), and rev-vdW-DF2 by 0.30 eV (59%). A second check judged r²SCAN+rVV10's mean errors by pass marks that we fixed beforehand. Its measurements are mostly of small molecules, and its desorptions mostly of weakly bound ones, near 200 K. The 55 free-energy barriers to desorption from metals were 22% off, mostly too high, which passes, but is no better than guessing one value for all (rev-vdW-DF2 was 30% off, mostly too low, and misses). Without Au and Ag r²SCAN+rVV10's error is 32%, which would miss. The 31 on bare oxides and graphite were 18% off, which passes (rev-vdW-DF2 was 29% off, and misses). The 20 prefactors of desorption were 1.5 decades off, mostly too high, which only just passes, but is no better than guessing one value for all. The 16 free-energy barriers to a first reaction on metals were 26% off, mostly too low, which misses (rev-vdW-DF2 was 26% off, mostly too low, and misses). The 14 free-energy barriers to a layer's decomposition on metals were 51% off, mostly too high, which misses, and is no better than guessing one value for all (rev-vdW-DF2 was 50% off, and misses). The worst was four times too high, in a perfect layer that left its fragments no free site, and 3 more layers gave no value. The 10 chances that a precursor reacts at a collision were 4.2 decades off, too high in 8, which misses, and is no better than guessing one value for all (rev-vdW-DF2 was 4.0 decades off, too high in 8, and misses). About half of those references are our estimates from the dose that saturates a face, whereas the calculation is for its best site. The 12 chances that H₂ or CH₄ reacts at a collision with a metal were 1.6 decades off, too high in 12, which passes (rev-vdW-DF2 was 1.0 decades off, too high in 10, and passes). The 43 full layers' densities were 27% off, which misses. On metals the outcome was right for 42 of 43 molecules that react on heating, and 18 of 27 that leave whole, which misses. Another 5 of its slowest cases hadn't ended. No rate was checked for a precursor of Mo, Ru or Hf, on a native oxide, or for any precursor on a layer. These are calculated steps on ideal slabs, and no forecast of whether or where a film grows, even where the methods agree. A rule that we built on such steps called 22 of 50 published cases of selective deposition rightly (44%), where always saying “no selectivity” gets 25."], "members": [{"member": "amorphous HfO₂ with 6.7 OH per nm²", "note": "C₂H₅S* + H₂O → EtSH + OH*. Its saddle is very loose, or another motion's. In r²SCAN+rVV10 that rate is 10^0.3 s⁻¹. ", "r²SCAN+rVV10": 1.32, "rev-vdW-DF2": 1.43, "optB88-vdW": 1.38, "HSE06-D3(BJ)": 1.44, "ωB97M-V": 1.44}, {"member": "bare Ru(0001)", "note": "C₂H₅S* + H₂O → EtSH + OH*. The path rises to its products with no saddle. In r²SCAN+rVV10 that rate is 10^-6.0 s⁻¹. Its cell is the wider one. The layer is crowded, in that its weakest molecule gains 1.5 eV less than a lone one in r²SCAN+rVV10. Any one molecule's loss can relieve that, so a fast loss may only thin the layer.", "r²SCAN+rVV10": 1.97, "rev-vdW-DF2": 2.08, "optB88-vdW": 1.99}, {"member": "bare W(110)", "note": "C₂H₅S* + H₂O → EtSH + OH*. In r²SCAN+rVV10 its products lie 1.19 eV above that top, which can matter more to its rate. In r²SCAN+rVV10 that rate is 10^-8.0 s⁻¹. Its cell is the wider one. The layer is crowded, in that its weakest molecule gains 0.4 eV less than a lone one in r²SCAN+rVV10. Any one molecule's loss can relieve that, so a fast loss may only thin the layer. ", "r²SCAN+rVV10": 2.19, "rev-vdW-DF2": 2.17, "optB88-vdW": 2.15}]}]}